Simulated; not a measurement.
{"formula": "Mg2PtCu", "space_group": "P4/mmm", "property": "orbital make-up of the electronic states", "method": {"name": "r²SCAN, with Löwdin's projections of the states", "program": "our DFT code", "known_error": "In our tests on 61 crystals, our DFT code and VASP agreed within 0.05 eV on a centre and 1 point on a share nine times in ten, but another choice of orbitals often changes a share by 10 to 60% of itself, and typically moves a centre by 0.1 eV, or by 0.3 for an early metal's d and 0.7 for a metal's p."}, "notes": ["Our DFT code projects the states on free atoms' orbitals, made orthogonal by Löwdin's method, and our own script averages over energy, so counts and shares are approximate.", "A shell's centre is the mean energy of the middle 80% of its filled states, over all its element's atoms, and its marks are the means around their 10% and 90% points. Its count includes its share of the bonds, so a formally empty shell has one too.", "Energies are from the Fermi level, and states are counted down to −12 eV. A shell may have gaps between its marks, so its centre is a mean and needn't be a level. Weight in a distant band can pull a mark far out, and the centre too.", "Densities of states are of both spins, and are converged to about 5%, except beside narrow peaks and in dips. Those at the Fermi level are averaged over about 0.1 eV, so beside a steep edge they take in its tail.", "These states are calculated without spin–orbit coupling, which would split Pt 5d."], "caution": "Some of these results are doubtful; see the notes after them.", "values": {"filled_shells": {"Pt 5d": {"electrons_per_atom": 9.4, "centre_eV": -3.49, "lower_mark_eV": -4.8, "upper_mark_eV": -2.1}, "Cu 3d": {"electrons_per_atom": 9.9, "centre_eV": -3.13, "lower_mark_eV": -4.0, "upper_mark_eV": -2.5}}, "states_at_the_fermi_level_per_eV_per_atom": 0.33, "mean_states_per_eV_per_atom_in_ranges_from_the_fermi_level": {"−1.5 to 0 eV": 0.3, "−0.3 to 0 eV": 0.32, "0 to 0.3 eV": 0.32, "0 to 1.5 eV": 0.29}, "shares_at_the_fermi_level_percent": {"Pt 5d": 21, "Cu 3d": 4, "the rest": 75}, "states_at_the_fermi_level_per_eV_per_atom_of_its_element": {"Pt 5d": 0.28, "Cu 3d": 0.057}}, "structure": {"cell": {"a": 4.51, "c": 3.018}, "sites": [["Mg", "2e", 0, 0.5, 0.5], ["Pt", "1a", 0, 0, 0], ["Cu", "1c", 0.5, 0.5, 0]], "relaxed_in": "r²SCAN", "starting_structure": "a calculated one from the Alexandria database"}, "ground_state": {"method": "r²SCAN", "program": "our DFT code", "energy_above_hull_meV_per_atom": 62, "magnetic_order": "none"}, "notes_on_the_results": {"notes": ["Within 1.5 eV of the Fermi level the density of states, per eV and atom and averaged over about 0.1 eV, is highest (0.33) at the Fermi level. Within 1.5 eV of the Fermi level it is lowest (0.24) at +1.40 eV.", "The rest of the states lies in shells that aren't named, such as most elements' outer s, or in no orbital, as between the atoms. At the Fermi level it is so large that the named shells are a poor description. Most metals' empty p shells aren't projected on, so their neighbours' counts and shares take in part of that weight.", "The remaining notes are on the crystal's structure and ground state.", "The crystal's relaxation began in space group Pmm2 with 4 atoms in the primitive cell, and ended within 0.03 Å of the higher symmetry of space group P4/mmm.", "Another structure of this formula, one built by analogy with a form of Mg₂PtAg, in space group Fm-3m, lies 34 meV per atom below the crystal."]}, "run_times": {"this_property": ["Our DFT code, r²SCAN single point with density of states (4 atoms, 768 k-points, 4,950-point k-mesh for the density of states): 79 s on 4 vCPUs (Intel Xeon)."]}}